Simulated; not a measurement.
{"material": "amorphous Hf₀.₉Nb₀.₁O₂.₀₅ on 4H-SiC", "family": "amorphous insulators on GaN and silicon carbide", "design": {"channel": "4H-SiC", "host": "Hf", "guest": "Nb", "share": 0.1, "nitrogen": 0}, "what": "one cell of amorphous Hf₀.₉Nb₀.₁O₂.₀₅", "formula": "Hf32Nb4O74", "method": "Quenched from the melt with the learned potential PET-MAD, which also gave the vibrations, and relaxed with its cell in r²SCAN (our DFT code). The gap with vibrations is from one snapshot, so its difference from the gap at rest is noisy. A gap is at Γ. It passes over one filled level for every 20 anions, and up to as many empty ones that are spread over fewer than ten atoms. The optical permittivity is from r²SCAN in VASP.", "check_against_measurements": {"summary": "Barriers for holes were compared with 18 photoemission values from three groups, mostly of simple oxides on GaN. A change of insulator within one group's values was 0.63 eV off, against 1.03 eV for predicting no change, but among the metal oxides alone it was hardly better than predicting no change. Barriers for electrons failed the same check (1.6 eV off, no better than no change), and oxynitrides, the interface's own dipole and the other properties are unchecked.", "properties": {"barrier for holes": {"bar": "missed, with an error in a change of 0.63 eV, where 0.5 was allowed and predicting no change gives 1.03", "least_change_taken_as_resolved": "0.65 eV"}}, "failed": {"barrier for electrons": "an error in a change of 1.63 eV, against a bar of 0.50 and 1.60 for predicting no change"}}, "known_limit": "Against 12 measured cases on GaN and SiC, ten of this method's conduction edges were within about 0.8 eV, as often high as low. MgO's was about 3 eV too low, and that of an oxide of Al and Ti 1.5 eV too high. So a change in the barrier for electrons between insulators was no better than predicting none.", "caveats": ["By our own rule, a cell is partly crystallised if its cations' strongest Bragg peak is over half a perfect crystal's. Glassy ones have 0.15 to 0.4 of it, and some lie between.", "The hybrid's gaps of these glasses can miss those of real films by about 2 eV either way. Silica's is 9.9 eV against a measured 8.9 (Afanas'ev and Stesmans, 2000), and MgO's barriers on GaN are 2.3 eV for holes and 0.1 for electrons, against a measured 1.2 and 2.8 (Supardan and colleagues, 2019)."], "quench_ps": 13.8, "partly_crystallised": false, "density_g_cm3": 8.008, "optical_permittivity_zz": 3.996, "gap_ev": {"r2scan": 4.431, "hse06": 5.545, "dielectric_dependent_pbe0": 6.322, "dielectric_dependent_pbe0_with_vibrations": 6.09}, "cations": {"Hf": {"anions_around": 6.281, "median_bond_angstrom": 2.097}, "Nb": {"anions_around": 5.25, "median_bond_angstrom": 1.953}}, "largest_force_left_ev_angstrom": 0.041, "structure_from_learned_potential": {"lattice_angstrom": [[11.472, 0.0, 0.0], [0.0, 11.472, 0.0], [0.0, 0.0, 11.472]], "sites_fractional": [["O", 0.2072, 0.8725, 0.1575], ["Hf", 0.0326, 0.9123, 0.8235], ["O", 0.858, 0.7713, 0.456], ["O", 0.9816, 0.4965, 0.4253], ["O", 0.4041, 0.1724, 0.0819], ["Nb", 0.3406, 0.5657, 0.1666], ["Hf", 0.5223, 0.1971, 0.2114], ["Nb", 0.7291, 0.0564, 0.8445], ["Hf", 0.387, 0.6897, 0.4213], ["O", 0.052, 0.5836, 0.2321], ["Hf", 0.7212, 0.5125, 0.7268], ["O", 0.2936, 0.4502, 0.9429], ["O", 0.8486, 0.1902, 0.5154], ["O", 0.5083, 0.9736, 0.5145], ["O", 0.5178, 0.0026, 0.1729], ["O", 0.6714, 0.7848, 0.2626], ["Hf", 0.0741, 0.7386, 0.1326], ["O", 0.0676, 0.7935, 0.3094], ["O", 0.3224, 0.4109, 0.1581], ["O", 0.8637, 0.6094, 0.7772], ["Hf", 0.7094, 0.6647, 0.4108], ["Hf", 0.1065, 0.6335, 0.3954], ["Hf", 0.4521, 0.1512, 0.4873], ["O", 0.8334, 0.394, 0.6238], ["O", 0.5592, 0.7568, 0.7561], ["O", 0.3972, 0.326, 0.5477], ["O", 0.1388, 0.7741, 0.8086], ["Hf", 0.2588, 0.4395, 0.5965], ["O", 0.4636, 0.6055, 0.0705], ["O", 0.1011, 0.0795, 0.8746], ["O", 0.3806, 0.7736, 0.6163], ["Hf", 0.4698, 0.3014, 0.7375], ["O", 0.0534, 0.8792, 0.0002], ["O", 0.4427, 0.5512, 0.3118], ["O", 0.2378, 0.5368, 0.4567], ["Nb", 0.0425, 0.194, 0.2636], ["O", 0.5884, 0.0673, 0.9386], ["Hf", 0.9189, 0.5133, 0.929], ["O", 0.2087, 0.6447, 0.0596], ["O", 0.1643, 0.0747, 0.2384], ["Hf", 0.7587, 0.1586, 0.3542], ["O", 0.7368, 0.6351, 0.591], ["O", 0.5493, 0.3219, 0.8951], ["O", 0.8104, 0.6019, 0.2666], ["Hf", 0.2722, 0.0799, 0.7949], ["Hf", 0.1994, 0.7673, 0.6442], ["Hf", 0.953, 0.1837, 0.9388], ["Hf", 0.5414, 0.6917, 0.9344], ["O", 0.3974, 0.8526, 0.3285], ["O", 0.699, 0.7042, 0.9994], ["O", 0.6974, 0.2145, 0.1988], ["Hf", 0.5108, 0.4245, 0.4277], ["O", 0.2957, 0.0113, 0.9717], ["Hf", 0.7145, 0.2584, 0.6076], ["Hf", 0.4414, 0.6209, 0.7062], ["O", 0.0557, 0.6849, 0.5703], ["O", 0.0223, 0.1394, 0.0877], ["O", 0.9166, 0.0854, 0.2905], ["O", 0.2606, 0.6689, 0.281], ["O", 0.4871, 0.8491, 0.9946], ["O", 0.5472, 0.3515, 0.1127], ["O", 0.5475, 0.1704, 0.6421], ["O", 0.3737, 0.6795, 0.8578], ["Hf", 0.2218, 0.5927, 0.8893], ["Hf", 0.5118, 0.8992, 0.6719], ["O", 0.7613, 0.4329, 0.8813], ["O", 0.7496, 0.9773, 0.3785], ["O", 0.0605, 0.3397, 0.2028], ["O", 0.1082, 0.3584, 0.6076], ["O", 0.0664, 0.5414, 0.8552], ["O", 0.378, 0.4469, 0.7319], ["O", 0.4077, 0.9777, 0.7791], ["Hf", 0.8942, 0.712, 0.6313], ["Nb", 0.4623, 0.0017, 0.0191], ["O", 0.6592, 0.5022, 0.4091], ["O", 0.9789, 0.3441, 0.9233], ["O", 0.9359, 0.6529, 0.0476], ["O", 0.4387, 0.2759, 0.3415], ["O", 0.2918, 0.1492, 0.6346], ["O", 0.4495, 0.558, 0.5373], ["O", 0.7739, 0.1801, 0.7551], ["Hf", 0.2227, 0.9039, 0.3298], ["O", 0.8799, 0.0068, 0.886], ["O", 0.0704, 0.9659, 0.4393], ["Hf", 0.7003, 0.3367, 0.0216], ["O", 0.2959, 0.0505, 0.4305], ["Hf", 0.9246, 0.4605, 0.2453], ["O", 0.5746, 0.5578, 0.814], ["O", 0.3474, 0.2265, 0.8527], ["O", 0.6374, 0.2729, 0.4503], ["O", 0.1542, 0.9651, 0.6794], ["O", 0.9181, 0.8587, 0.7078], ["Hf", 0.1619, 0.0856, 0.5292], ["Hf", 0.5677, 0.9118, 0.3464], ["Hf", 0.962, 0.3434, 0.5103], ["Hf", 0.4018, 0.3316, 0.0024], ["O", 0.6705, 0.9591, 0.7341], ["Hf", 0.1492, 0.0103, 0.0659], ["O", 0.5598, 0.7536, 0.4488], ["O", 0.2268, 0.7779, 0.4635], ["O", 0.0857, 0.2135, 0.4308], ["O", 0.607, 0.3925, 0.6571], ["O", 0.5664, 0.0959, 0.3559], ["O", 0.2462, 0.6018, 0.6873], ["Hf", 0.9162, 0.9072, 0.3521], ["O", 0.9018, 0.8466, 0.1862], ["O", 0.8316, 0.4314, 0.0957], ["Hf", 0.788, 0.7225, 0.1422], ["O", 0.7821, 0.1904, 0.9787], ["O", 0.8894, 0.3063, 0.3344]]}, "structure_after_r2scan": {"lattice_angstrom": [[11.414, -0.008, 0.019], [-0.008, 11.271, 0.018], [0.019, 0.018, 11.713]], "sites_fractional": [["O", 0.2088, 0.8738, 0.1648], ["Hf", 0.0313, 0.9071, 0.8269], ["O", 0.8587, 0.7704, 0.4559], ["O", 0.9741, 0.5018, 0.4211], ["O", 0.3976, 0.1729, 0.0838], ["Nb", 0.3443, 0.5704, 0.1677], ["Hf", 0.5217, 0.1986, 0.2065], ["Nb", 0.7303, 0.0553, 0.8502], ["Hf", 0.3873, 0.6896, 0.4232], ["O", 0.0545, 0.5827, 0.2346], ["Hf", 0.7255, 0.5094, 0.7249], ["O", 0.2936, 0.4502, 0.9364], ["O", 0.8485, 0.186, 0.5124], ["O", 0.5235, 0.9724, 0.5094], ["O", 0.5198, 0.9985, 0.1654], ["O", 0.6728, 0.7825, 0.2593], ["Hf", 0.0763, 0.7374, 0.138], ["O", 0.0699, 0.7943, 0.3129], ["O", 0.3209, 0.415, 0.1527], ["O", 0.8672, 0.6101, 0.7733], ["Hf", 0.7133, 0.6592, 0.4102], ["Hf", 0.1073, 0.6314, 0.3975], ["Hf", 0.4692, 0.1507, 0.4821], ["O", 0.8318, 0.3896, 0.6223], ["O", 0.5565, 0.763, 0.7533], ["O", 0.3987, 0.317, 0.5447], ["O", 0.1411, 0.7708, 0.8086], ["Hf", 0.2573, 0.4334, 0.5972], ["O", 0.4647, 0.611, 0.0683], ["O", 0.0938, 0.0781, 0.8766], ["O", 0.3823, 0.776, 0.6119], ["Hf", 0.4738, 0.2988, 0.741], ["O", 0.0601, 0.8748, 0.0026], ["O", 0.4449, 0.5521, 0.3122], ["O", 0.2397, 0.5332, 0.458], ["Nb", 0.0469, 0.1924, 0.2678], ["O", 0.582, 0.075, 0.9336], ["Hf", 0.9193, 0.516, 0.9286], ["O", 0.2118, 0.6456, 0.0612], ["O", 0.1721, 0.0771, 0.2435], ["Hf", 0.7583, 0.1593, 0.3521], ["O", 0.7384, 0.631, 0.5886], ["O", 0.5501, 0.3271, 0.8952], ["O", 0.8093, 0.6005, 0.2654], ["Hf", 0.2603, 0.0879, 0.7965], ["Hf", 0.1999, 0.7695, 0.6434], ["Hf", 0.9531, 0.1799, 0.9471], ["Hf", 0.5438, 0.6913, 0.928], ["O", 0.3971, 0.8572, 0.3329], ["O", 0.7, 0.7009, 0.9991], ["O", 0.6979, 0.218, 0.2002], ["Hf", 0.5086, 0.4248, 0.427], ["O", 0.2935, 0.0092, 0.968], ["Hf", 0.7189, 0.2465, 0.613], ["Hf", 0.4408, 0.622, 0.7034], ["O", 0.0559, 0.6868, 0.5703], ["O", 0.026, 0.137, 0.0923], ["O", 0.9175, 0.0851, 0.289], ["O", 0.2616, 0.6703, 0.2831], ["O", 0.4893, 0.8534, 0.9786], ["O", 0.5465, 0.3525, 0.1082], ["O", 0.5451, 0.1604, 0.6467], ["O", 0.3757, 0.6767, 0.8543], ["Hf", 0.2206, 0.5981, 0.8922], ["Hf", 0.5119, 0.9077, 0.6691], ["O", 0.763, 0.4337, 0.8805], ["O", 0.75, 0.976, 0.3755], ["O", 0.0617, 0.339, 0.2041], ["O", 0.0953, 0.3771, 0.603], ["O", 0.0673, 0.5393, 0.8565], ["O", 0.38, 0.4425, 0.727], ["O", 0.3908, 0.9851, 0.7555], ["Hf", 0.8939, 0.7139, 0.6293], ["Nb", 0.4606, 0.005, 0.0173], ["O", 0.6629, 0.4929, 0.4105], ["O", 0.9777, 0.3426, 0.9318], ["O", 0.9388, 0.6516, 0.05], ["O", 0.4442, 0.2792, 0.336], ["O", 0.2361, 0.1856, 0.6574], ["O", 0.4512, 0.5558, 0.5369], ["O", 0.7861, 0.1765, 0.7591], ["Hf", 0.2226, 0.9072, 0.3351], ["O", 0.876, 0.9961, 0.8975], ["O", 0.0671, 0.9693, 0.4394], ["Hf", 0.7003, 0.3392, 0.0194], ["O", 0.2992, 0.0559, 0.4511], ["Hf", 0.9237, 0.4594, 0.2428], ["O", 0.5775, 0.5599, 0.8064], ["O", 0.3535, 0.223, 0.8571], ["O", 0.6318, 0.2581, 0.4603], ["O", 0.1499, 0.9617, 0.6797], ["O", 0.9168, 0.8597, 0.7105], ["Hf", 0.1569, 0.0893, 0.536], ["Hf", 0.5716, 0.908, 0.3418], ["Hf", 0.9578, 0.3471, 0.5061], ["Hf", 0.4011, 0.333, 0.9992], ["O", 0.6697, 0.963, 0.7385], ["Hf", 0.1528, 0.008, 0.0692], ["O", 0.5627, 0.7484, 0.4425], ["O", 0.2264, 0.7777, 0.4651], ["O", 0.0847, 0.2179, 0.4313], ["O", 0.6127, 0.3827, 0.6632], ["O", 0.5662, 0.0931, 0.3441], ["O", 0.2475, 0.6008, 0.6846], ["Hf", 0.918, 0.9058, 0.3516], ["O", 0.9053, 0.8432, 0.1884], ["O", 0.8295, 0.4342, 0.0956], ["Hf", 0.7882, 0.7204, 0.1409], ["O", 0.7791, 0.1877, 0.9804], ["O", 0.8858, 0.3073, 0.3334]]}, "run_times": ["r²SCAN and HSE06 on the channel's crystal in our DFT code (8 atoms): 8 s on 16 vCPUs (Intel Xeon).", "melt, quench and vibrations of the glass with PET-MAD, 6 runs (110 atoms): 1,547 to 1,748 s each on 4 vCPUs (AMD EPYC).", "r²SCAN relaxation of the glass in our DFT code, 6 runs (110 atoms): 543 to 1,457 s each on 16 vCPUs (Intel Xeon).", "levels of the glass in our DFT code, once with HSE06 and twice with dielectric-dependent PBE0, 6 runs (110 atoms): 823 to 1,585 s each on 16 vCPUs (Intel Xeon).", "melt and quench of the insulator on the channel with PET-MAD, 10 runs (290 atoms): 942 to 1,781 s each on 16 vCPUs (AMD EPYC, Intel Xeon).", "r²SCAN relaxation of the stack in our DFT code, 10 runs (386 atoms): 286 to 1,109 s each on 16 vCPUs (Intel Xeon)."]}